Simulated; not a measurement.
{"formula": "Ba3Al2P4", "space_group": "Pnma", "property": "effective masses", "method": {"name": "r²SCAN+rVV10 without spin–orbit coupling or phonons, as the bare bands' conductivity masses, averaged over each edge's carriers at 300 K", "program": "The DFT code and BoltzTraP2 26.3.1", "known_error": "In our tests against HSE06 with spin–orbit coupling, r²SCAN's mean masses were 8% off for the electrons of 12 semiconductors and 13% off for the holes of nine, which were mostly too light."}, "notes": ["A carrier's mass is the harmonic mean over directions.", "The distance to the next band is the least at one k-point, among the states within 0.1 eV of the edge.", "Coordinates of k are in the reciprocal axes of the conventional cell.", "The remaining notes are on the crystal's structure and ground state.", "The gap in r²SCAN+rVV10 is typically 20 to 30% too narrow, by our tests."], "caution": "Some of these results are doubtful; see the notes after them.", "values": {"electron_mass_mₑ": 1.1, "electron_masses_by_direction_mₑ": {"along a": 0.64, "along b": 1.2, "along c": 2.6}, "electron_density_of_states_mass_mₑ": 1.1, "effective_density_of_conduction_states_at_300_K_per_cm3": 2.9e+19, "conduction_bottom_at": "Γ", "distance_to_the_next_conduction_band_eV": 0.01, "hole_mass_mₑ": 1.4, "hole_masses_by_direction_mₑ": {"along a": 1.1, "along c": 1.3, "along b": 2.0}, "hole_density_of_states_mass_mₑ": 1.9, "effective_density_of_valence_states_at_300_K_per_cm3": 6.7e+19, "valence_top_at": "near k = (0, 0, 0.32)", "distance_to_the_next_valence_band_eV": 0.0}, "structure": {"cell": {"a": 7.264, "b": 11.532, "c": 11.602}, "sites": [["Ba", "4c", 0.0963, 0.25, 0.2341], ["Ba", "8d", 0.0784, 0.0772, 0.8614], ["Al", "8d", 0.0582, 0.125, 0.536], ["P", "4c", 0.3074, 0.25, 0.4721], ["P", "4c", 0.4096, 0.25, 0.8308], ["P", "8d", 0.1531, 0.5568, 0.6128]], "relaxed_in": "r²SCAN+rVV10", "starting_structure": "a calculated one from the Materials Project"}, "ground_state": {"method": "r²SCAN+rVV10", "program": "dft", "energy_above_hull_meV_per_atom": 0, "magnetic_order": "none"}, "notes_on_the_results": {"notes": ["HSE06 puts the valence top at Γ, so the holes' masses may differ from these.", "The remaining notes are on the crystal's structure and ground state.", "An estimate puts this formula's other structure higher. It rests on a stored DFT result in the DFT code's r²SCAN, shifted by a fit to the scale of the DFT code's r²SCAN+rVV10. Only the shift depends on a structure that a learned potential relaxed."]}, "run_times": {"this_property": ["r²SCAN+rVV10 single point with band energies, 7 runs (36 atoms, 12 k-points): from 9 s (bands at 1 k-point) to 95 s (bands at 320 k-points) on 16 vCPUs (AMD EPYC), summing to 6.2 min.", "BoltzTraP2, band interpolation and Boltzmann transport (36 atoms, 12 bands, 517 irreducible k-points): 6 s on 4 vCPUs (Intel Xeon).", "Together these used 1.7 vCPU-hours."]}}